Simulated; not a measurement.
{"formula": "SrRuO3", "space_group": "Pm-3m", "property": "shifts of the vibrations at Γ with pressure", "method": {"name": "harmonic modes at Γ, from force constants by displacements in r²SCAN, in cells with 2% less and more volume, with the shape and atoms relaxed, in the same magnetic order", "program": "The DFT code, with our own scripts for the modes and their slopes", "known_error": "In our only test on a metal, Sb, the slope was nearly twice the measured one, while in 14 insulators without moments, half of 62 measured slopes, all under 10 cm⁻¹ per GPa, were met within 0.4."}, "notes": ["A Grüneisen parameter is −d ln ν/d ln V, and a slope is that times the frequency over the bulk modulus, both at zero pressure and 0 K.", "In our tests, two codes' Grüneisen parameters differed by up to 0.15 for lines above 170 cm⁻¹, and mostly by up to 0.4 for those from 90 to 150, and none under 90 was compared. For a line near 90 cm⁻¹ that pressure softens fast, they were −5.9 and −4.4.", "The k-points can move a metal's low modes far: in our tests a denser mesh raised one by half in one metal, and made a large imaginary one real in another.", "The remaining notes are on the crystal's structure and ground state.", "A real form can lie above another if it is made at high pressure or temperature. DFT can also misrank two forms, as r²SCAN puts rutile above anatase, and hcp Co above bcc.", "Without a U, r²SCAN can turn an insulating oxide or halide with moments into a metal.", "r²SCAN can give a metal moments that are too large, or that the real one lacks, and can choose the wrong order."], "caution": "Some of these results are doubtful; see the notes after them.", "values": {"highest_mode_slope_cm-1_per_GPa": 8.6, "highest_mode_gruneisen_parameter": 2.64, "least_gruneisen_parameter_of_modes_from_50_cm-1": null, "modes": [{"frequency_cm-1": 118, "symmetry": "T1u", "allowed_in": "infrared", "gruneisen_parameter": 3.9, "slope_cm-1_per_GPa": 2.6, "kinetic_energy_and_motion": "Sr 62%, O 21%, Ru 18%"}, {"frequency_cm-1": 187, "symmetry": "T2u", "allowed_in": "neither Raman nor infrared", "gruneisen_parameter": null, "slope_cm-1_per_GPa": null, "kinetic_energy_and_motion": "O 100%"}, {"frequency_cm-1": 226, "symmetry": "T1u", "allowed_in": "infrared", "gruneisen_parameter": null, "slope_cm-1_per_GPa": null, "kinetic_energy_and_motion": "O 65%, Ru 34%"}, {"frequency_cm-1": 573, "symmetry": "T1u", "allowed_in": "infrared", "gruneisen_parameter": 2.64, "slope_cm-1_per_GPa": 8.6, "kinetic_energy_and_motion": "O 94%; stretches Ru–O"}], "bulk_modulus_GPa": 176}, "measured": ["Measured on SrRuO3 (orthorhombic perovskite, Pnma): bulk modulus 192 GPa (powder, 300 K, high-pressure XRD equation of state).", "Measured on SrRuO3 (Pnma): bulk modulus 171.5 GPa (polycrystal, speeds of sound)."], "structure": {"cell": {"a": 3.938}, "sites": [["Sr", "1a", 0, 0, 0], ["Ru", "1b", 0.5, 0.5, 0.5], ["O", "3c", 0, 0.5, 0.5]], "relaxed_in": "r²SCAN", "starting_structure": "a calculated one from the Materials Project"}, "ground_state": {"method": "r²SCAN", "program": "dft", "energy_above_hull_meV_per_atom": 26, "magnetic_order": "ferromagnetic"}, "notes_on_the_results": {"notes": ["The lines at 187 and 226 cm⁻¹ move too unevenly on the two sides to have a single slope. Squeezing and stretching give Grüneisen parameters of 1.00 and −1.76 at 187 cm⁻¹; 1.20 and −1.80 at 226 cm⁻¹. Any other figure for such a line is the mean of the two sides', and counts as no value.", "If it's really a metal, free electrons largely hide the infrared lines.", "Its harmonic spectrum, by frozen waves, has a mode of 178i cm⁻¹ at R, so the crystal may distort at 0 K, and all of this is for the undistorted structure. r²SCAN can invent an imaginary mode in a magnetic metal: in our test it gave a stable ferromagnet (hcp Co) a large one, in two programs.", "The remaining notes are on the crystal's structure and ground state.", "The crystal lies 26 meV per atom above another structure of this formula, one from the Materials Project in space group Pnma.", "The ground state leaves out spin–orbit coupling, which is strong on Ru, and can change or remove the moments, and with them the order and any gap."]}, "run_times": {"this_property": ["r²SCAN relaxation in a fixed cell, 3 runs (5 atoms, 1,458 k-points, spin-polarised, 1 step): 9 to 12 s each on 4 vCPUs (AMD EPYC), summing to 32 s.", "r²SCAN finite-difference Γ-point phonons with their ground state, 3 runs (5 atoms, 1,458 k-points, spin-polarised): 38 to 49 s each on 16 vCPUs (AMD EPYC), summing to 2.1 min.", "Together these used 36 vCPU-minutes."]}}